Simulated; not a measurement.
{"film": "amorphous In–Ge oxide (In:Ge = 5:1)", "defect": "one added H", "series": "Added H atoms in amorphous In–Ge oxide (In:Ge = 5:1), from site to site", "method": "Plane-wave PAW DFT in our DFT code, at the one k-point (¼, ¼, ¼) and at the film's own fixed lattice. r²SCAN found the structures, with the middle of a smooth cutoff at 330 eV in the searches and then at 540 eV. HSE06, DD-PBE0 and HISS are single points at those structures, at 510 eV. DD-PBE0 has 1/ε∞ = 0.26 of exact exchange, by the film's calculated ε∞, and HISS is a double range-separated hybrid. An even number of electrons was relaxed without spin, and then tested for a lower magnetic state in r²SCAN, but in the hybrids only at saddles with a narrow gap. \"HSE06, relaxed\" is no single point, but has each structure converged again in HSE06. At each charge DFT relaxed starting structures about the site, and for a full shell that stayed there a learned potential proposed more. The lowest form at the site was taken, which needn't be the lowest in the cell. Where hops were searched, it then settled, step by step, into any lower minimum that it reaches with its electrons kept, either over less than 0.2 eV or, if that minimum is no hop away, by a way no higher than its lowest hop. Values are for the settled form unless they say otherwise. H was searched throughout one sphere, of radius 3.5 Å about an O, so its forms lie at different places. At +1 it's a hydroxyl. At −1 it was searched as H⁻ on metal, and separately as a hydroxyl beside two electrons that metals trap within 4.2 Å of the H, and a level takes the lower of those in each method unless it says otherwise. That second search mostly began by drawing two metals together as the O between them made way, or by making room for a lone pair on any Sn, Sb or Ge. It had no learned potential, hops or settling, so how fast its form arises is unknown, and charge 0 wasn't started from it. A formation energy has the Fermi level at the conduction edge, counts O from ½O₂ and H from ½H₂ at rest, and has Kumagai and Oba's correction for a charge's images. A level (q/q′) is the Fermi level at which those charges tie. Levels are counted from the same method's conduction edge in the perfect cell, with its atoms at rest, so a negative one is in the gap and a positive one in the band. That edge is at Γ, from a 2×2×2 mesh. Electrons that spread over more than a quarter of the atoms are the band's, and give no value. Atoms' shares and charges, lengths and harmonic wavenumbers are r²SCAN's. A free energy adds the ideal gas and three modes for each atom that comes or goes, and no other change in the film's vibrations or edges. To see whether the glass itself had relaxed, each full shell's form was undone, with any missing O put back in the best of up to 25 holes. A form one hop away wasn't, and may include such a gain. It's the end of one of the lowest few hops, and others may end lower. A metal counts as bonded to O and to H within 2.65 and 2.45 Å for In and 2.35 and 2.1 Å for Ge. A bond to O is broken or made if it passes that by 0.15 Å on both sides. Coordinates are in Å from the O, the vacant site, the H or the middle of two H.", "film's_making": "The film is modelled by 6 cubic and periodic cells of 155 atoms, with no surface and no hydrogen of their own. They're fully oxidised (In at +3, Ge at +4), so no cation dopes them, and they have no carriers. A learned potential cooled each from a melt, at 30 K/ps from 1,900 to 700 K, at no pressure. Its cations began mixed at random, and cells so small can't show whether they would separate. 1 more of this film's cells was dropped for beginning to crystallise. r²SCAN relaxed the cells to zero pressure, though a cube keeps a shear stress, mostly of 1 to 2 GPa, and aged them: it put a vacancy (neutral, and +2) or a proton at each O, or a hydride beside each metal atom, relaxed, undid that and relaxed again, and kept forms that were over 0.04 eV lower with no O–O or metal–metal bond. A wider search can still find lower ones. A sputtered or ALD film isn't made so, and its structure may differ.", "known_errors": "A random sample of defects was repeated, across some tens of amorphous oxides of In or Sn with various other cations. At the same structures, 34 r²SCAN levels differed in VASP by 0.03 eV, and 70 formation energies by 0.05 (root mean squares; 2 and 4% of the gap). From each method's conduction edge, 136 levels lay on average 0.53 eV higher in r²SCAN than in the RPA with G₀W₀'s edge, and 0.38 higher in HSE06 (20 and 14% of G₀W₀'s gap). DD-PBE0's and HISS's differed from the RPA's by 2 and 4% of it (root mean squares), though their gaps are 19 and 23% wider. None of those was a one-electron level, or that of a hydroxyl's own search. At 16 sites in ten oxides with other cations than In, Ga and Zn, about 50% more starts were added to r²SCAN's search for a hydroxyl at −1. Fourteen kept their energy within 0.05 eV. One came out 0.09 eV higher, and one 0.74 lower, which lowers its level by about a third of r²SCAN's gap. The following tests are of the same methods in amorphous In–Ga–Zn oxides. At 34 sites r²SCAN's search was repeated with twice the effort and another seed. Of their 60 forms, 49 kept their energy within 0.05 eV. Seven came out lower, by up to 0.4 eV (about 30% of r²SCAN's gap), and four higher, by up to 0.75. Forms in five compositions were relaxed again in cells eight times as large, in r²SCAN at the lower cutoff and with no new search. Some bare vacancies then gave their electrons to the band, and fell by 0.4 to 1.5 eV (30% of r²SCAN's gap or more), so the small cell can hold forms that a film wouldn't. They were all three neutral ones whose filled level lay within 0.3 eV of the conduction edge, three of 13 from there to 0.7, and seven of nine at +1 within 0.6, but none of 13 deeper forms. With electrons kept at the defect, 39 levels moved by 0.05 eV (root mean square; 4% of that gap), and 81 formation energies by 0.06, but 20 others, in which more than five atoms move over 0.5 Å, by 0.18 (15%). Those tests were made before the hydroxyl was searched at −1. With about twice the starts its energy stayed within 0.05 eV at 17 of 24 sites, fell at six, by up to 0.3 eV (about 25% of r²SCAN's gap), and rose at one, by 0.4. A site then also starts from the whole cell's other minima, which lowered about one in eight, by a median of 0.3 eV and up to 1.2. Others may be missed by as much. In cells eight times as large, 20 forms with two electrons trapped beside one H were relaxed again too. Five of the nine whose filled level lay over r²SCAN's conduction edge or within 0.3 eV of it gave them to the band, but none of 11 deeper ones. With their electrons kept, their levels moved by 0.05 eV (root mean square; 3% of r²SCAN's gap). With the hydroxyl, 13 r²SCAN levels differed in VASP by 0.02 eV (2% of the gap), and 11 lay on average 0.57 eV over the RPA's, HSE06's 0.36 over, DD-PBE0's 0.04 under and HISS's 0.06 over (19, 12, 1 and 2% of G₀W₀'s gap). The correction for images puts its whole charge at the H, which by a model of two point charges lowers its level by about 0.02 eV.", "lab_check": "Nothing that this method gives for defects in this film has been checked against measurements. Against six measured amorphous oxides with Sn or Mg, HSE06's gaps were on average 31% too narrow, and HISS's and DD-PBE0's 12 and 15% off (root mean squares). What follows is of the same method in oxides of In, Ga and Zn alone. We found no measured thermodynamic level or formation energy of this defect in an amorphous film, so those and their trends with composition are unchecked. r²SCAN and HSE06 make H a shallow donor in crystalline ZnO, In₂O₃ and β-Ga₂O₃, as H or muonium is observed to be, while DD-PBE0 and HISS put its (+1/−1) level 0.3 eV under β-Ga₂O₃'s conduction edge. In dense amorphous InGaZnO₄ each method makes the lowest H⁺ stabler than the lowest H⁻ up to the conduction edge, in all eight cells, and in HSE06 no neutral atom was stable at any of 58 sites, as measured carriers and muons imply. A hydroxyl beside two trapped electrons, which was searched after that check, is stabler than the cell's lowest H⁺ at the edge in one of them in DD-PBE0 and HISS, and in none in r²SCAN or HSE06. With no bar set, H⁻'s filled level there (at the 50 or so sites where it stood out from the valence band) was on average 27% shallower in HSE06 than a measured state that grows with H but may be OH's, and 3 to 6% deeper in HISS and DD-PBE0. Five of hydrogen's harmonic wavenumbers in crystalline ZnO and In₂O₃ were 5.3% from measured ones in r²SCAN (root mean square, with the stretches' anharmonicity taken out), which just misses our bar of 5%. HSE06's gap of amorphous InGaZnO₄ is 21% under measured ones, and DD-PBE0's and HISS's are 8 to 9% over.", "cell": {"atoms": "In50 Ge10 O95", "side_Å": 12.67, "film's_density_g/cm³": 6.45}, "site": "cell 4, site 140, an O that was chosen at random, apart from its cell's others", "cell's_gap_eV": {"r²SCAN": 1.29, "HSE06": 2.28, "DD-PBE0": 3.07, "HISS": 3.24, "HSE06, relaxed": 2.34}, "calculated_static_permittivity_in_the_correction": 15.0, "charges": [{"charge": "+1", "starting_structures": "59, of which 10 went to another place or bonding", "hydrogen_is": "a hydroxyl", "hydrogen": [{"nearest_O_Å": 0.997, "next_O_Å": 1.8, "between_those_O_Å": 2.78, "nearest_O's_metals": "In at 2.15 Å (5 O), In at 2.26 Å (6 O), In at 2.49 Å (6 O)", "Bader_charge_e": 0.61}], "from_the_chosen_site_Å": 3.11, "film's_change": {"furthest_move": "O by 0.51 Å", "move_over_0.5_Å": "1 O"}, "atoms_within_3.5_Å_xyz": "H 0.00 0.00 0.00; O -0.97 0.13 0.16; O 1.73 -0.51 0.06; O -0.39 -2.30 -0.90; In -1.22 -1.94 1.02; In -1.89 -0.02 -1.78; O 0.00 -0.91 2.50; In -0.82 1.21 2.40; O 1.00 2.03 1.87; In 2.07 -0.42 2.14; O -0.09 0.34 -3.09; In 1.75 -2.58 -0.61", "H's_wavenumbers_cm⁻¹": [3137, 1141, 1041], "formation_energy_eV": {"r²SCAN": -1.5, "HSE06": -1.39, "DD-PBE0": -1.05, "HISS": -1.04, "HSE06, relaxed": -1.34}, "of_which_the_images'_correction_in_r²SCAN_eV": 0.09, "to_add_for_a_free_energy_eV": {"for its H, against 0.05 bar of H₂": {"100 °C": 0.45, "250 °C": 0.57}}}, {"charge": "0", "searched_without": "any start from the hydroxyl beside trapped electrons, which with one electron may be a form too, and the lowest", "starting_structures": "2, of which 2 gave electrons to the conduction band", "no_form": "r²SCAN found none here, and the hybrids weren't tried."}, {"charge": "−1", "searched_as": "H⁻ on metal", "starting_structures": "45, of which 4 went to another place or bonding and 11 gave electrons to the conduction band", "hydrogen_is": "H on metal", "hydrogen": [{"nearest_O_Å": 2.478, "its_metals": "In at 1.93 Å (5 O), In at 2.03 Å (4 O)", "Bader_charge_e": -0.45}], "from_the_chosen_site_Å": 2.66, "film's_change": {"furthest_move": "O by 0.30 Å"}, "atoms_within_3.5_Å_xyz": "H 0.00 0.00 0.00; In 1.18 0.01 -1.53; In 0.60 1.49 1.25; O 2.22 1.10 -0.03; In -1.73 -1.90 -0.72; O -0.26 -1.55 -2.27; O -1.48 1.89 1.43; O -0.39 1.08 -2.55; O -2.81 -0.11 -0.47; O -1.60 -1.96 1.34; O 0.84 0.01 2.85; O 1.71 -2.41 0.97; O 0.01 3.38 -0.55; In -0.98 -0.94 3.14", "H's_wavenumbers_cm⁻¹": [1208, 1028, 606], "highest_filled_Kohn–Sham_level_with_over_8%_on_H,_where_near_or_over_the_valence_edge_eV": {"r²SCAN": -0.96, "HSE06": -1.72, "DD-PBE0": -2.49, "HISS": -2.47, "HSE06, relaxed": -1.79}, "formation_energy_eV": {"r²SCAN": 1.3, "HSE06": 1.21, "DD-PBE0": 0.87, "HISS": 0.84, "HSE06, relaxed": 1.17}, "of_which_the_images'_correction_in_r²SCAN_eV": 0.1, "a_lower_form_one_hop_away": {"hop": "H moves among the metals", "barrier_in_r²SCAN_eV": 0.41, "formation_energy_eV": {"r²SCAN": 1.1, "HSE06": 0.88, "DD-PBE0": 0.53, "HISS": 0.33, "HSE06, relaxed": 0.86}}, "to_add_for_a_free_energy_eV": {"for its H, against 0.05 bar of H₂": {"100 °C": 0.29, "250 °C": 0.41}}}, {"charge": "−1", "searched_as": "a hydroxyl beside two trapped electrons", "starting_structures": "95, of which 47 gave electrons to the conduction band, 13 went to another place or bonding and 7 trapped their charge elsewhere in the film", "hydrogen_is": "a hydroxyl", "hydrogen": [{"nearest_O_Å": 0.991, "next_O_Å": 1.68, "between_those_O_Å": 2.55, "nearest_O's_metals": "In at 2.12 Å (5 O), In at 2.16 Å (5 O), In at 2.48 Å (6 O)", "Bader_charge_e": 0.61}], "trapped_electrons": {"of_the_highest_filled_level": "In with 4 O has 19% (and gains 0.57 e), In with 4 O has 18% (and gains 0.53 e)", "closest_of_those_metals": "In–In at 2.90 Å, against 3.58 in the perfect film"}, "from_the_chosen_site_Å": 2.82, "film's_change": {"furthest_move": "O by 2.54 Å", "move_over_0.5_Å": "1 O", "bonds_broken": "3 In–O", "bonds_made": "2 In–O"}, "atoms_within_3.5_Å_xyz": "H 0.00 0.00 0.00; O 0.91 -0.32 0.23; O -1.61 -0.46 -0.14; In -0.47 -2.31 -0.31; O -0.42 1.53 1.80; In 1.71 1.11 1.63; In 2.50 -0.52 -1.15; O 0.96 -1.86 -1.95; In -2.23 0.46 1.84; O -0.58 -2.35 1.76; O 1.04 2.83 -0.31; In -2.60 0.84 -1.37; O -1.30 2.49 -1.69; In -0.93 3.22 0.39; O 3.34 0.64 0.37; In 0.74 2.27 -2.45", "H's_wavenumbers_cm⁻¹": [3182, 1088, 846], "trapped_electrons'_Kohn–Sham_level_eV": {"r²SCAN": -0.62, "HSE06": -1.21, "DD-PBE0": -1.94, "HISS": -1.79, "HSE06, relaxed": -1.3}, "formation_energy_eV": {"r²SCAN": 0.53, "HSE06": 0.4, "DD-PBE0": 0.07, "HISS": 0.2, "HSE06, relaxed": 0.36}, "of_which_the_images'_correction_in_r²SCAN_eV": 0.09, "to_add_for_a_free_energy_eV": {"for its H, against 0.05 bar of H₂": {"100 °C": 0.43}}, "relaxed_at_+1,_in_r²SCAN_at_the_lower_cutoff": {"over_the_form_given_at_+1_eV": 0.59, "film's_furthest_atom_from_its_first_place_Å": 1.06}}], "level_(+1/−1)_from_the_conduction_edge_eV": {"r²SCAN": 1.01, "HSE06": 0.9, "DD-PBE0": 0.56, "HISS": 0.62, "HSE06, relaxed": 0.85}, "that_level_with_each_form_at_−1_eV": {"searched as H⁻ on metal": {"r²SCAN": 1.4, "HSE06": 1.3, "DD-PBE0": 0.96, "HISS": 0.94, "HSE06, relaxed": 1.25}, "searched as a hydroxyl beside two trapped electrons": {"r²SCAN": 1.01, "HSE06": 0.9, "DD-PBE0": 0.56, "HISS": 0.62, "HSE06, relaxed": 0.85}}, "that_level_with_the_lower_forms_one_hop_away_eV": {"r²SCAN": 1.01, "HSE06": 0.9, "DD-PBE0": 0.56, "HISS": 0.62, "HSE06, relaxed": 0.85}, "stable_charge_at_the_conduction_edge,_before_any_hop": {"r²SCAN": "+1", "HSE06": "+1", "DD-PBE0": "+1", "HISS": "+1", "HSE06, relaxed": "+1"}, "those_methods_agree_on_it": true, "notes": ["In the second form at −1, the search's lowest form didn't keep its electrons at the full cutoff, so this is the next that did, which lay 0.01 eV higher in the search.", "In the second form at −1, a start whose charge was trapped further off, and so doesn't count as this defect's, lay 0.1 eV lower in the search.", "In the second form at −1, the film doesn't go back once the defect is undone, but in r²SCAN stays 1.69 eV over where it began."], "note_on_the_runs": "A run of rough relaxations has up to four, with the time of all and the steps of the longest.", "run_times": ["rough r²SCAN relaxations of a search, in our DFT code, 59 runs (155 to 156 atoms): 49 to 1,213 s each on 4 vCPUs (AMD EPYC, Intel Xeon).", "relaxations with a learned potential, and not DFT, 2 runs (156 atoms): 6 to 7 s each on one shared H100.", "r²SCAN relaxation and single point, in our DFT code, 6 runs (155 to 156 atoms): 151 to 563 s each on 8 vCPUs (AMD EPYC, Intel Xeon).", "single points in HSE06, DD-PBE0, HISS, with the search for lower states, in our DFT code, 2 runs (156 atoms): 721 to 1,304 s each on 16 vCPUs (Intel Xeon).", "HSE06 relaxation and single point, in our DFT code, 2 runs (156 atoms): 491 to 644 s each on 16 vCPUs (AMD EPYC).", "r²SCAN force constants by finite differences, in our DFT code, 3 runs (156 atoms): 277 to 607 s each on 8 vCPUs (AMD EPYC, Intel Xeon).", "the molecule H₂ in each method, in our DFT code (2 atoms): 46 s on one H200.", "single points in HSE06, DD-PBE0, HISS, with the search for lower states, in our DFT code, 2 runs (155 to 156 atoms): 37 to 72 s each on one H100.", "HSE06 relaxation and single point, in our DFT code, 2 runs (155 to 156 atoms): 20 to 21 s each on one H100.", "single points in r²SCAN, HSE06, DD-PBE0, HISS, with the search for lower states, in our DFT code (155 atoms): 99 s on one H100.", "single points in HSE06, with the search for lower states, in our DFT code (155 atoms): 52 s on one H100."]}